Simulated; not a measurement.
{"formula": "Ca4N2HBr", "space_group": "R-3m", "property": "elastic stiffness", "method": {"name": "r²SCAN, from the stresses under strains of about 1% with the atoms relaxed, at 0 K", "program": "dft", "known_error": "In our tests of r²SCAN on semiconductors and insulators without moments, the bulk modulus was typically 6% from the measured one (167 crystals), and the shear modulus 4%, mostly too high (57)."}, "notes": ["The constants are the independent ones, in Voigt's notation, with x along a and y in the plane of a and b.", "The first three moduli are a polycrystal's, as Hill's means of Reuss's and Voigt's bounds, and they give the sound speeds and the Debye temperature. The hydrostatic bulk modulus is a single crystal's, in the limit of zero pressure. The minimum conductivity is Cahill's estimate of what vibrations alone would carry in the same solid fully disordered, at high temperature, and isn't the crystal's.", "An elastically stable crystal can still have unstable vibrations.", "The remaining notes are on the crystal's structure and ground state.", "The gap in r²SCAN is typically 20 to 30% too narrow, by our tests."], "structure": {"cell": {"a": 3.636, "c": 38.028}, "sites": [["Ca", "6c", 0, 0, 0.1079], ["Ca", "6c", 0, 0, 0.3768], ["N", "6c", 0, 0, 0.2576], ["H", "3a", 0, 0, 0], ["Br", "3b", 0, 0, 0.5]], "relaxed_in": "r²SCAN", "starting_structure": "a calculated one, made by putting other elements into a structure from the Materials Project or the Crystallography Open Database and relaxing it with the learned potential PET-OMat"}, "values": {"bulk_modulus_GPa": 57.6, "shear_modulus_GPa": 40.4, "young_modulus_GPa": 98.2, "poisson_ratio": 0.22, "elastically_stable": true, "elastic_constants_GPa": {"C11": 136, "C12": 36.9, "C13": 23.8, "C33": 90.0, "C44": 32.3, "C14": 1.4}, "density_g_per_cm3": 3.08, "hydrostatic_bulk_modulus_GPa": 56.0, "bulk_modulus_bounds_GPa": [56.0, 59.1], "shear_modulus_bounds_GPa": [39.4, 41.4], "universal_anisotropy_index": 0.31, "bulk_over_shear_modulus": 1.42, "young_moduli_along_x_y_z_GPa": [123, 123, 83.5], "linear_compressibilities_along_x_y_z_per_TPa": [4.58, 4.58, 8.69], "longitudinal_sound_speed_km_per_s": 6.01, "transverse_sound_speed_km_per_s": 3.62, "mean_sound_speed_km_per_s": 4.0, "debye_temperature_K": 454, "minimum_lattice_thermal_conductivity_W_per_m_K": 1.1}, "ground_state": {"method": "r²SCAN", "program": "dft", "energy_above_hull_meV_per_atom": 7, "magnetic_order": "none"}, "run_times": {"this_property": ["r²SCAN relaxation in a fixed cell for the elastic constants, 5 runs (8 atoms, 128 k-points): from 11 s (1 step) to 27 s (4 steps) on 4 vCPUs (Intel Xeon), summing to 1.7 min."]}}